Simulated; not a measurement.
{"formula": "NbOF3", "space_group": "Cmcm", "property": "point defect", "of": {"defect": "N on O's site"}, "method": {"name": "r²SCAN+rVV10 supercell at one k-point, searched from several starting structures in PBEsol, corrected for its size, and set against HSE06's band edges", "program": "VASP 6.6.1, with our DFT code for the band edges and the permittivity, and pydefect 0.10.1 for the correction", "known_error": "Twenty-four acceptors' levels were 0.26 eV from measured ones on average, and mostly too deep; formation energies were 0.5 eV off for Schottky and Frenkel pairs, nearly all in halides, and a like calculation of neutral oxygen vacancies was 0.8 eV off."}, "notes": ["Charges from +3 to −1 were calculated, in a supercell of 80 atoms whose images lie 11.1 Å apart. There, at one mean-value k-point, away from Γ, VASP relaxed 22 defect structures with PBEsol, and then, with r²SCAN+rVV10, the best at each charge that the defect held. A relaxation stops, often at its first step in the second functional, once it is predicted to gain under 4 meV more in the first or 8 meV in the second, and that gain is counted. One that runs out of steps may have up to 50 meV left. The size correction (after Kumagai and Oba) uses a static permittivity of 5 to 161 by axis.", "Only the nearest neighbours are listed, so longer bonds may be left out.", "The remaining notes are on the crystal's structure and ground state.", "In a wide-gap oxide of Ti, V, Nb, Ta, Mo or W, the gap in r²SCAN+rVV10 is typically 0 to 15% below the measured edge of absorption, by our tests."], "caution": "Some of these results are doubtful; see the notes after them.", "structure": {"cell": {"a": 8.184, "b": 5.575, "c": 5.615}, "sites": [["Nb", "4c", 0, 0.2236, 0.25], ["O", "4a", 0, 0, 0], ["F", "4b", 0, 0.5, 0], ["F", "8g", 0.224, 0.2902, 0.25]], "relaxed_in": "r²SCAN+rVV10", "starting_structure": "a calculated one from the Open Quantum Materials Database"}, "values": {"stable_charges": null, "transition_levels": null, "formation_energy_with_fermi_level_at_valence_band_top_eV": null, "formation_energy_with_fermi_level_in_mid_gap_eV": null}, "ground_state": {"method": "r²SCAN+rVV10", "program": "our DFT code", "energy_above_hull_meV_per_atom": 0, "magnetic_order": "none"}, "notes_on_the_results": {"notes": ["The band edges are HSE06's, by our DFT code, 4.0 eV apart. Aligned by the mean electrostatic potential, HSE06's valence-band top lies 0.71 eV below r²SCAN+rVV10's, and its conduction-band bottom 0.36 eV above r²SCAN+rVV10's, whose gap is 2.98 eV with the supercell's settings. Unless it is said below, a deep level stays put while those edges move, so its depth changes by that edge's shift.", "The defect's levels aren't settled, since at a charge of +3 a run didn't finish or didn't settle.", "The study goes on without counting those runs of the defect, so none of the numbers below is settled. That leaves no calculated state at a charge of +3, though one there may be stable. It may lie far lower, so any formation energy below may be far too high, and any charge beyond those that were calculated is a guess. As the Fermi level rises through the gap, the defect's charge goes from +2 to −1. (+2/−1) lies 2.25 eV above the valence-band top and 1.80 eV below the conduction-band bottom. It takes more than one electron at once (negative U), and there the charge +1 lies 0.17 eV higher and 0 lies 0.11 eV higher. A missing state could only deepen the acceptor level.", "At a charge of −1, it has 2 Nb at 1.84 Å, where O had 2 Nb at 1.88 Å. At a charge of +2, with one unpaired electron and 68% of the atoms' spin on one N, it has 1 F at 1.36 Å, where O had 2 Nb at 1.88 Å (of which 2 Nb are now 2.14 to 2.23 Å away), and one F atom has moved 1.5 Å towards the defect's site.", "Formation energy, not settled: 2.09 eV with the Fermi level in mid-gap (−1.95 eV at the valence-band top and 0.74 eV at the conduction-band bottom), under the conditions of growth that favour the defect most, with chemical potentials, counted from the elements at 0 K, of −1.03 eV for N and −3.63 eV for O, in equilibrium with N₂ gas at 1000 K and 1 bar, solid NbF₅ from the Materials Project and solid NbN from the Materials Project. Where the energy is below zero, the defect would form until it had moved the Fermi level.", "At a charge of −1 the defect can capture a hole from the valence-band top, which frees 2.14 eV. Its luminescence isn't settled, since its levels aren't, so these numbers are only for information. The atoms then move, by 2.2 amu^½ Å in mass-weighted distance, and give 1.22 eV to phonons, so the emission peaks at 0.92 eV. Of that relaxation, 0.53 eV is the correction for the cell's size, mostly for the ions' polarisation beyond it. The motion and its forces are only those within the cell. By the forces that set off that motion, the phonons' mean energy is 63 meV, and so the Huang–Rhys factor is 19. That makes the band 0.65 eV wide at half its height in the cold, and 0.71 eV at 300 K. The two states' parabolas cross 0.17 eV up, which is the classical barrier to capture without light. Any error in HSE06's gap passes into these energies. This capture is at the level (0/−1), 2.14 eV above the valence-band top and 1.90 eV below the conduction-band bottom. That isn't among the levels above, since the state at a charge of 0 misses being stable by 0.11 eV where it comes nearest. In that state, with one unpaired electron and 72% of the atoms' spin on one N, it has 2 Nb at 1.94 Å, where O had 2 Nb at 1.88 Å.", "At a charge of +3 at least one starting structure didn't settle, or rearranged the whole cell, and is left out."]}, "run_times": {"this_property": ["Our DFT code, r²SCAN single point, 2 runs (10 atoms): 5 s (72 k-points) and 8 s (300 k-points) on 4 vCPUs (AMD EPYC).", "Our DFT code, r²SCAN single point with band energies, 2 runs (10 atoms, 72 k-points): 7 s (bands at 4 k-points) and 9 s (bands at 92 k-points) on 4 vCPUs (AMD EPYC).", "Our DFT code, HSE06 single point (10 atoms, 48 k-points): 16 s on 16 vCPUs (AMD EPYC).", "Our DFT code, r²SCAN single point with band energies (10 atoms, 180 k-points, bands at 4 k-points): 6 s on 4 vCPUs (AMD EPYC).", "Our DFT code, r²SCAN DFPT Γ-point phonons, permittivity and Born charges with their ground state (10 atoms, 72 k-points, further k-points of its own for the field's response): 31 s on 16 vCPUs (AMD EPYC).", "pydefect, finite-size charge corrections, 23 runs: 2 to 4 s each on 4 vCPUs, summing to 58 s.", "Its runs, timed or not, include those on the perfect crystal, and any on an element, but not those behind its hull of competing phases."]}}